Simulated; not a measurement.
{"formula": "Hf3Zr3PtBi2", "space_group": "P-62m", "property": "electric field gradients and quadrupole couplings", "method": {"name": "r²SCAN", "program": "dft", "known_error": "These runs use's own PAW data, which differ from the ground state's."}, "notes": ["Spin–orbit coupling is left out, which can move the gradients at and beside Hf, Pt and Bi. In our tests it moved some heavy elements' by next to nothing, and Bi's in Bi₂Se₃ by over half.", "We haven't compared a gradient at Pt with measurement, so the known error doesn't cover it."], "caution": "Some of these results are doubtful; see the notes after them.", "values": {"sites": {"Hf": {"Vzz_1e21_V_per_m2": -11.9, "asymmetry": 0.87, "isotope": "177Hf", "quadrupole_coupling_size_MHz": 970, "highest_NQR_line_MHz": 191}, "Zr": {"Vzz_1e21_V_per_m2": 6.56, "asymmetry": 0.93, "isotope": "91Zr", "quadrupole_coupling_size_MHz": 27.9, "highest_NQR_line_MHz": 7.46}, "Pt": {"Vzz_1e21_V_per_m2": 28.7, "asymmetry": 0.0}, "Bi": {"Vzz_1e21_V_per_m2": -0.36, "asymmetry": 0.0, "Vzz_axis": "along c", "isotope": "209Bi", "quadrupole_coupling_size_MHz": 3.64, "highest_NQR_line_MHz": 0.607}}}, "structure": {"cell": {"a": 7.893, "c": 3.73}, "sites": [["Hf", "3f", 0.2446, 0, 0], ["Zr", "3g", 0.5998, 0, 0.5], ["Pt", "1b", 0, 0, 0.5], ["Bi", "2c", "1/3", "2/3", 0]], "relaxed_in": "r²SCAN", "starting_structure": "a calculated one from the Open Quantum Materials Database"}, "ground_state": {"method": "r²SCAN", "program": "dft", "energy_above_hull_meV_per_atom": 0, "magnetic_order": "none"}, "notes_on_the_results": {"notes": ["The gradients are for atoms at rest. Vzz is the tensor's principal value of largest size. A coupling is the size of eQVzz/h, for the isotope's tabulated quadrupole moment Q (Stone, IAEA, INDC(NDS)-0833, 2021, and for Bi arXiv:2503.19488).", "At Bi, a coarser mesh of k-points changes the gradient by 8%.", "By Löwdin's projections in the DFT code, Bi's p orbital along the axis of Vzz holds 1.21 electrons, and the two across it 1.25 each on average. These counts move charge from anions to cations, so they compare only between sites with like neighbours, and to about 0.03 electron. In our tests an imbalance of under 0.2 electron followed the gradient poorly.", "The gradient at Pt is what is left of large parts that cancel.", "At Hf, Zr and Pt, a coarser mesh of k-points may change the gradient by up to a quarter, or by 0.04 × 10²¹ V/m² where it is small.", "Where the asymmetry is near 1, Vzz's sign and axis say little."]}, "run_times": {"this_property": ["r²SCAN single point with electric field gradients (9 atoms, 2,662 k-points): 3.3 min on 4 vCPUs (Intel Xeon).", "r²SCAN single point with electric field gradients on a coarser k-mesh as a check (9 atoms, 1,088 k-points): 92 s on 4 vCPUs (Intel Xeon).", "r²SCAN single point (9 atoms, 637 k-points): 49 s on 4 vCPUs (AMD EPYC).", "Together these used 23 vCPU-minutes."]}}